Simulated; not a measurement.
{"formula": "RbTlGeO2S", "space_group": "P-1", "property": "relaxed structure and formation energy", "method": {"name": "r²SCAN", "program": "our DFT code", "known_error": "On oxides and halides in our tests, it missed measured formation enthalpies by 0.07 eV per atom and volumes by 1% on average. Its competing phases and elements may have used any of our builds. Put on one zero, their energies agreed within 0.13 meV per atom in nine of ten, but about one magnetic run in fifty ended in another state."}, "notes": ["A learned potential took the relaxation's first steps, and DFT finished it. No distortion of lower symmetry was looked for, except any that an order of spins or orbitals brings, so the crystal may be unstable against one.", "The values with spin–orbit coupling rest on a further run, with no atom moved. All the others leave it out. In our tests on six compounds, our DFT code and VASP differed by 0.01 eV per atom on average in the coupling's effect on the formation energy.", "The hull is built from a list of measured and predicted phases of these elements, in the same method. Most of those were relaxed by a learned potential and then loosely by DFT, which in a few left the potential's cell as it was.", "Without spin–orbit coupling, which lowers free atoms of Tl, Pb, Bi and Po, the cohesive energy is too high.", "A label such as O1 counts that element's sites, in the structure's order.", "Our list of phases has no other structure of this formula, so none was compared.", "The gap in r²SCAN is typically 20 to 30% too narrow, by our tests.", "With spin–orbit coupling a gap in r²SCAN is usually too narrow, so it needn't be nearer the real one than the gap without."], "values": {"formation_energy_eV_per_atom": -1.338, "energy_above_hull_meV_per_atom": 80, "cohesive_energy_eV_per_atom": 3.9, "band_gap_eV": 2.69, "gap_is_direct": false, "least_direct_gap_eV": 2.77, "density_g_per_cm3": 5.1, "volume_Å3_per_atom": 23.16, "magnetic_order": "none", "formation_energy_with_spin_orbit_eV_per_atom": -1.314, "band_gap_with_spin_orbit_eV": 2.49, "least_direct_gap_with_spin_orbit_eV": 2.57, "dimensions_of_bonding": 3, "is_polar": false, "nearest_neighbours_Å": {"Ge–O": 1.72, "Ge–S": 2.16, "Tl–O": 2.55, "Rb–O": 2.95}, "neighbours": {"Rb": "5 O (4 at 2.95 to 3.22 and 1 at 3.75 Å), 2 S at 3.41 and 3.55 Å and 1 Ge at 3.64 Å [1 more O at 3.97 Å]", "Tl": "1 O at 2.55 Å and 3 S (1 at 3.13, 1 at 3.22 and 1 at 3.26 Å) [TlOS₃, all to one side, with angles of 70 to 173°; 1 more O at 3.15 Å]", "Ge": "3 O (1 at 1.72, 1 at 1.83 and 1 at 1.84 Å) and 1 S at 2.16 Å [GeO₃S tetrahedron, angles 88 to 117°]", "O1": "2 Ge at 1.83 and 1.84 Å (92° apart) and 2 Rb at 3.01 and 3.22 Å", "O2": "1 Ge at 1.72 Å, 1 Tl at 2.55 Å (Ge–O–Tl 99°) and 3 Rb (1 at 2.95, 1 at 3.04 and 1 at 3.75 Å)", "S": "1 Ge at 2.16 Å, 3 Tl (1 at 3.13, 1 at 3.22 and 1 at 3.26 Å) and 2 Rb at 3.41 and 3.55 Å"}, "shortest_distances_of_other_pairs_Å": {"Ge–Ge": 2.64, "Tl–Ge": 3.28, "Tl–Tl": 3.34, "Rb–Tl": 3.83, "Rb–Rb": 3.91}, "lowest_mixture_of_other_formulas": [{"formula": "Rb2Ge4O9", "space_group": "P-3c1", "share_of_atoms": 0.469, "formation_energy_eV_per_atom": -1.915, "structure_is_from": "the Materials Project"}, {"formula": "Tl2S", "space_group": "P3", "share_of_atoms": 0.25, "formation_energy_eV_per_atom": -0.436, "structure_is_from": "the Materials Project"}, {"formula": "Rb4GeS4", "space_group": "P-43n", "share_of_atoms": 0.188, "formation_energy_eV_per_atom": -1.242, "structure_is_by_analogy": true}, {"formula": "Rb2Ge2O5", "space_group": "C2/c", "share_of_atoms": 0.094, "formation_energy_eV_per_atom": -1.907, "structure_is_from": "OQMD"}], "energy_above_that_mixture_meV_per_atom": 80}, "structure": {"cell": {"a": 6.464, "b": 6.86, "c": 7.593, "alpha": 85.12, "beta": 68.82, "gamma": 62.77}, "sites": [["Rb", "2i", 0.1341, 0.1395, 0.1124], ["Tl", "2i", 0.3087, 0.2607, 0.5921], ["Ge", "2i", 0.4263, 0.4573, 0.1786], ["O", "2i", 0.2979, 0.5235, 0.9885], ["O", "2i", 0.5051, 0.8093, 0.7683], ["S", "2i", 0.2065, 0.7085, 0.4148]], "relaxed_in": "r²SCAN", "before_relaxation": {"source": "a calculated one from the Open Quantum Materials Database", "space_group": "P-1", "cell": {"a": 6.428, "b": 6.721, "c": 7.744, "alpha": 85.82, "beta": 68.01, "gamma": 63.96}, "sites": [["Rb", "2i", 0.1289, 0.136, 0.1159], ["Tl", "2i", 0.2966, 0.2603, 0.5899], ["Ge", "2i", 0.4314, 0.4551, 0.1781], ["O", "2i", 0.2896, 0.5245, 0.9969], ["O", "2i", 0.4965, 0.819, 0.7749], ["S", "2i", 0.2157, 0.7108, 0.4155]]}}, "notes_on_the_results": {"notes": ["Through its 1 O and 3 S, Tl shares edges with 2 Tl and 1 Ge, and corners with 2 Tl (Tl–S–Tl 173°) and 2 Ge. Through its 3 O and 1 S, Ge shares edges with 1 Tl and 1 Ge, and corners with 2 Tl. That count leaves out Rb.", "The formation energy is relative to bcc Rb, hcp Tl, diamond Ge, O₂ molecules and orthorhombic S₈.", "No moments survive from a start with parallel spins.", "The band gap is indirect, from the zone-boundary point k = (0.5, 0, 0) to a point near k = (0.57, 0.33, 0.27). The least direct gap lies at a point near k = (0.55, 0.27, 0.24). Here k is in the reciprocal axes of the conventional cell."]}, "run_times": {"relaxation_and_ground_state": ["The learned potential PET-MAD, first guess at the structure, which DFT may not use (12 atoms): 18 s on 4 vCPUs (AMD EPYC).", "Our DFT code, r²SCAN single point, 2 runs (12 atoms): 5 s (180 k-points) and 7 s (48 k-points, spin-polarised) on 16 vCPUs.", "Our DFT code, r²SCAN single point (12 atoms, 3×3×3 k-mesh): 5 s on 4 vCPUs (AMD EPYC).", "Our DFT code, r²SCAN relaxation (12 atoms, 48 k-points, 7 steps): 6 s on 16 vCPUs (AMD EPYC).", "Our DFT code, r²SCAN single point with band energies, 2 runs (12 atoms, 48 k-points): 9 s (bands at 38 k-points) and 14 s (bands at 155 k-points) on 16 vCPUs (Intel Xeon).", "Our DFT code, r²SCAN single point with band energies (12 atoms, 48 k-points, bands at 15 k-points): 9 s on 4 vCPUs (AMD EPYC).", "Our DFT code, r²SCAN+SOC single point with band energies, 2 runs (12 atoms, 3×3×3 k-mesh): 10 s (bands at 15 k-points) and 29 s (with a search for the band edges over many further k-points) on 16 vCPUs (Intel Xeon).", "Together these used 23 vCPU-minutes."]}}